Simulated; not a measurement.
{"formula": "CeAl2", "space_group": "Fd-3m", "property": "relaxed structure and ground state", "method": {"name": "r²SCANh", "program": "dft", "in_general": "The crystal is relaxed with density functional theory in a plane-wave PAW code, using r²SCANh, a hybrid of r²SCAN with a tenth of exact exchange, with spin. DFT starts from a learned potential's guess (PET-MAD or PET-OMat) where that lies near the starting structure, and from the starting structure too where the guess goes far. A few collinear magnetic orders are tried wherever a moment survives, and the relaxation keeps the starting symmetry unless such an order lowers it. All this is at 0 K, for perfectly ordered crystals, without zero-point energy, spin–orbit coupling, a Hubbard U or long-range dispersion forces. Here r²SCAN relaxes each crystal first and searches its magnetic orders. r²SCANh then relaxes it again on a coarser k-mesh, and its energy is corrected to the usual mesh by the change that r²SCAN shows between the two. That leaves an error of about 2 meV per atom in an insulator, and up to 20 in a metal. Where both functionals give a crystal no moments and a gap of over 0.15 eV, and r²SCAN shows that the coarser mesh displaces its structure, that is corrected in the same way.", "caveats": ["Elemental Ce has several states of the f electrons in r²SCANh, and we haven't checked that the lowest is found. So a formation energy is less sure than usual."]}, "notes": ["Ce's 4f electrons are in the valence. Functionals often place such levels poorly, and we haven't tested r²SCANh on them.", "r²SCANh began from r²SCAN's result, and ran on a coarser k-mesh. Its energy is corrected to the usual mesh by the change that r²SCAN shows between the two, which in a metal leaves it uncertain by 5 to 20 meV per atom.", "Elemental Ce has several states of the f electrons in r²SCANh, and we haven't checked that the lowest is found. So a formation energy is less sure than usual."], "structure": {"origin_choice": 2, "cell": {"a": 8.056}, "sites": [["Ce", "8a", 0.125, 0.125, 0.125], ["Al", "16d", 0.5, 0.5, 0.5]], "relaxed_in": "r²SCANh", "starting_structure": "a measured one from the Crystallography Open Database", "before_relaxation": {"space_group": "Fd-3m", "origin_choice": 2, "cell": {"a": 8.05}, "sites": [["Ce", "8a", 0.125, 0.125, 0.125], ["Al", "16d", 0.5, 0.5, 0.5]]}}, "values": {"volume_Å3_per_atom": 21.78, "density_g_per_cm3": 4.93, "formation_energy_eV_per_atom": -0.62, "band_gap_eV": 0.0, "magnetic_order": "ferromagnetic", "net_spin_moment_μB_per_formula_unit": 1.28, "largest_atomic_spin_moment_μB": 1.11}, "measured": ["Measured at an unlisted temperature: a = 8.050 Å (Lees and Coles, Journal of Magnetism and Magnetic Materials 116, 386, 1992; COD 1540243). The relaxed volume is 0.2% larger."], "notes_on_the_results": {"notes": ["Relaxed CeAl₂: space group Fd-3m, 6 atoms in the primitive cell, 21.78 Å³ per atom, 4.93 g/cm³", "Neighbours: Ce has 12 Al at 3.34 Å and 4 Ce at 3.49 Å. Al has 6 Al at 2.85 Å and 6 Ce at 3.34 Å [icosahedron].", "Formation energy: −0.620 eV per atom, from double hcp Ce (space group P6_3/mmc, ferrimagnetic in the lowest state that our search found in r²SCANh; r²SCANh puts this form 228 meV per atom lower than fcc Ce) and fcc Al (space group Fm-3m).", "Magnetism: undecided, since an order that lay near or below parallel spins in rougher runs has no final run on this structure. The results here are for the lowest that has one, which is ferromagnetic, with a net moment of 1.28 μB per formula unit (μ₀M = 0.228 T). That doubt is from r²SCAN's search. The moments within atomic spheres, whose radii are about 0.4 of each atom's shortest bond and so grow with it, are Ce 1.11 μB. r²SCAN searched the magnetic orders from eight collinear starts, and its best with opposed spins was then relaxed in r²SCANh too. In r²SCANh that lies 18.0 meV per Ce above parallel spins, give or take 150 on these k-meshes, which is too little to rank them. The order that can't be ranked against this one has a net moment.", "The d or f electrons can settle in several states. Started with a U on them, they end 11 meV per atom lower than from the usual start, before r²SCANh moves any atom, and that state is given. The U itself isn't in the result. In a metal so small a difference may come from the coarse k-mesh, so the other state may be the lower.", "r²SCAN had relaxed the crystal to 21.26 Å³ per atom.", "Band gap (r²SCANh): none, so it is a metal."]}, "run_times": {"this_calculation": ["r²SCAN single point, 8 runs: from 9 s (6 atoms, 7×7×7 k-mesh, light settings) to 5.3 min (24 atoms, 32 k-points, spin-polarised) on 4 vCPUs (Intel Xeon), summing to 8.3 min.", "r²SCAN single point, 12 runs (spin-polarised): from 23 s (12 atoms, 256 k-points, light settings) to 8.4 min (24 atoms, 180 k-points) on 16 vCPUs, summing to 35 min.", "r²SCAN relaxation (6 atoms, 7×7×7 k-mesh, spin-polarised, 5 steps): 76 s on 4 vCPUs (Intel Xeon).", "r²SCAN relaxation, 5 runs (spin-polarised): from 2.6 min (12 atoms, 196 k-points, 5 steps) to 11 min (24 atoms, 80 k-points, 5 steps) on 16 vCPUs, summing to 25 min.", "r²SCAN relaxation, with its SCF unconverged (24 atoms, 80 k-points, spin-polarised): 3.5 min on 16 vCPUs (Intel Xeon).", "r²SCANh single point, 4 runs (24 atoms, 32 k-points, spin-polarised): 5.7 to 46 min each on 32 vCPUs, summing to 72 min.", "PBEsol+U single point, 3 runs (24 atoms, 8 k-points, spin-polarised): 17 to 36 s each on 4 vCPUs (AMD EPYC), summing to 78 s.", "PBEsol+U single point (24 atoms, 8 k-points, spin-polarised): 4.5 min on 16 vCPUs (AMD EPYC).", "PBEsol+U search for the lowest filling of the orbitals, 2 runs (24 atoms, 8 k-points, spin-polarised, light settings): 2.2 to 3.5 min each on 4 vCPUs (AMD EPYC).", "PBEsol+U single point, with its SCF unconverged, 2 runs (24 atoms, 8 k-points, spin-polarised): 2.3 to 4.2 min each on 4 vCPUs (AMD EPYC).", "r²SCANh relaxation, 2 runs (24 atoms, 32 k-points, spin-polarised, 6 steps): 25 to 52 min each on 32 vCPUs (Intel Xeon).", "Together these used 99 vCPU-hours."]}}